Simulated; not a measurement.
{"formula": "Sr3Ag4In7", "space_group": "C2/m", "property": "electric field gradients and quadrupole couplings", "method": {"name": "r²SCAN", "program": "dft", "known_error": "In our tests on 74 crystals, 83 quadrupole couplings of various elements lay typically 10% from the measured ones, and within 25% four times in five, though small ones can be far off."}, "notes": ["The gradients are for atoms at rest. Vzz is the tensor's principal value of largest size. A coupling is the size of eQVzz/h, for the isotope's tabulated quadrupole moment Q (Stone, IAEA, INDC(NDS)-0833, 2021). A site's number counts its element's sites in the structure's order.", "Spin–orbit coupling is left out, which can move the gradients at and beside In. In our tests it moved some heavy elements' by next to nothing, and Bi's in Bi₂Se₃ by over half."], "caution": "Some of these results are doubtful; see the notes after them.", "structure": {"cell": {"a": 17.43, "b": 4.725, "c": 10.601, "beta": 125.25}, "sites": [["Sr", "2a", 0, 0, 0], ["Sr", "4i", 0.307, 0, 0.3055], ["Ag", "4i", 0.1251, 0, 0.8432], ["Ag", "4i", 0.3389, 0, 0.7196], ["In", "2c", 0, 0, 0.5], ["In", "4i", 0.1519, 0, 0.4215], ["In", "4i", 0.324, 0, 0.9722], ["In", "4i", 0.4982, 0, 0.7104]], "relaxed_in": "r²SCAN", "starting_structure": "a calculated one from the Alexandria database"}, "values": {"sites": {"Sr1": {"Vzz_1e21_V_per_m2": 2.48, "asymmetry": 0.42, "isotope": "87Sr", "quadrupole_coupling_size_MHz": 18.3, "highest_NQR_line_MHz": 3.01}, "Sr2": {"Vzz_1e21_V_per_m2": 2.88, "asymmetry": 0.64, "isotope": "87Sr", "quadrupole_coupling_size_MHz": 21.2, "highest_NQR_line_MHz": 3.42}, "Ag1": {"Vzz_1e21_V_per_m2": 4.18, "asymmetry": 0.53}, "Ag2": {"Vzz_1e21_V_per_m2": -2.72, "asymmetry": 0.55}, "In1": {"Vzz_1e21_V_per_m2": -8.65, "asymmetry": 0.08, "Vzz_axis": "at 35° to its shortest bond (to Ag)", "isotope": "115In", "quadrupole_coupling_size_MHz": 162, "highest_NQR_line_MHz": 26.9}, "In2": {"Vzz_1e21_V_per_m2": 9.38, "asymmetry": 0.95, "Vzz_axis": "at 78° to its shortest bond (to Ag)", "isotope": "115In", "quadrupole_coupling_size_MHz": 175, "highest_NQR_line_MHz": 26.9}, "In3": {"Vzz_1e21_V_per_m2": -4.82, "asymmetry": 0.89, "Vzz_axis": "at 35° to its shortest bond (to Ag)", "isotope": "115In", "quadrupole_coupling_size_MHz": 89.9, "highest_NQR_line_MHz": 14.0}, "In4": {"Vzz_1e21_V_per_m2": -5.54, "asymmetry": 0.25, "Vzz_axis": "at 31° to its shortest bond (to Ag)", "isotope": "115In", "quadrupole_coupling_size_MHz": 103, "highest_NQR_line_MHz": 17.1}}}, "ground_state": {"method": "r²SCAN", "program": "dft", "energy_above_hull_meV_per_atom": 25, "magnetic_order": "none"}, "notes_on_the_results": {"notes": ["By Löwdin's projections, In1's p orbital along the axis of Vzz holds 0.85 electrons, and the two across it 0.65 each on average; In2's p orbital along the axis of Vzz holds 0.62 electrons, and the two across it 0.79 each on average; In4's p orbital along the axis of Vzz holds 0.79 electrons, and the two across it 0.72 each on average. These counts move charge from anions to cations, so they compare only between sites with like neighbours, and to about 0.03 electron. In our tests such counts followed large changes of a gradient, but not always those of about 10%.", "At Sr1, Sr2, Ag1 and Ag2, a coarser mesh of k-points may change the gradient by up to a quarter, or by 0.04 × 10²¹ V/m² where it is small.", "Where the asymmetry is near 1, Vzz's sign and axis say little."]}, "run_times": {"this_property": ["r²SCAN single point with electric field gradients, 2 runs (14 atoms): 20 s (288 k-points) and 38 s (648 k-points) on 16 vCPUs (AMD EPYC).", "r²SCAN single point (14 atoms, 288 k-points): 36 s on 16 vCPUs (AMD EPYC).", "Together these used 25 vCPU-minutes."]}}